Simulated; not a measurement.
{"formula": "SrTiO3", "space_group": "Imma", "property": "point defect", "of": {"defect": "Nd on Sr's site"}, "method": {"name": "r²SCAN supercell at one k-point, searched from several starting structures in PBEsol, corrected for its size, and set against HSE06's band edges, with the 4f electrons of Nd held in the core, as many as Nd³⁺ has", "program": "VASP 6.6.1, with our DFT code for the band edges and the permittivity, and pydefect 0.10.1 for the correction", "known_error": "This sort of defect wasn't checked systematically, but donors' levels deeper than 0.1 eV were 0.4 eV from measured ones on average, and anion vacancies' 0.6 eV; any level at which the 4f shell of Nd gains or loses an electron is missing, and so is any charge that needs one; formation energies were 0.5 eV off for Schottky and Frenkel pairs, nearly all in halides, and a like calculation of neutral oxygen vacancies was 0.8 eV off."}, "notes": ["Charges from +1 to −1 were calculated, in a supercell of 60 atoms whose images lie 9.6 Å apart. There, at one mean-value k-point, away from Γ, VASP relaxed ten defect structures with PBEsol, and then, with r²SCAN, the best at each charge that the defect held. A relaxation stops, often at its first step in the second functional, once it is predicted to gain under 4 meV more in the first or 8 meV in the second, and that gain is counted. One that runs out of steps may have up to 50 meV left. The size correction (after Kumagai and Oba) uses a static permittivity taken as over 200. In our DFT code's perturbation theory with r²SCAN a polar vibration is imaginary, at 91i cm⁻¹, so the crystal has no static permittivity of its own, and that vibration is taken as real and very soft.", "Only the nearest neighbours are listed, so longer bonds may be left out. In such a compound of Ti, HSE06's gap may be too wide as well as too narrow, and the levels' depths err with it. The edges' error also passes into the formation energies of charged states, and of those with a shallow or localised carrier.", "The remaining notes are on the crystal's structure and ground state.", "The gap in r²SCAN is typically 20 to 30% too narrow, by our tests."], "caution": "Some of these results are doubtful; see the notes after them.", "structure": {"cell": {"a": 5.522, "b": 7.805, "c": 5.53}, "sites": [["Sr", "4e", 0, 0.25, 0.5003], ["Ti", "4a", 0, 0, 0], ["O", "4e", 0, 0.25, 0.0228], ["O", "8g", 0.25, 0.5115, 0.25]], "relaxed_in": "r²SCAN", "starting_structure": "a calculated one from the Open Quantum Materials Database"}, "values": {"host_band_gap_eV": 3.38, "stable_charges": [1, 0], "transition_levels": [{"charges": "+1/0", "above_valence_band_eV": 3.38, "below_conduction_band_eV": 0.0, "kind": "shallow donor"}], "formation_energy_with_fermi_level_at_valence_band_top_eV": {"+1": -3.44, "0": -0.05}, "formation_energy_with_fermi_level_in_mid_gap_eV": -1.74, "growth_for_these_energies": {"favours_the_defect": "most", "chemical_potentials_from_elements_at_0_K_eV": {"Nd": -1.29, "Sr": -0.82}, "in_equilibrium_with": ["solid Sr₃NdTi₄O₁₂ (structure by analogy)"]}}, "ground_state": {"method": "r²SCAN", "program": "our DFT code", "energy_above_hull_meV_per_atom": 0, "magnetic_order": "none"}, "notes_on_the_results": {"notes": ["By its imaginary polar vibration the perfect crystal would distort at 0 K, and these numbers are for the undistorted form.", "Aligned by the mean electrostatic potential, HSE06's valence-band top lies 0.70 eV below r²SCAN's, and its conduction-band bottom 0.40 eV above r²SCAN's, whose gap is 2.28 eV with the supercell's settings. Unless it is said below, a deep level stays put while those edges move, so its depth changes by that edge's shift.", "The level (+1/0) is shallow: no deeper state of its electron was found by a search that began in PBEsol, and a hydrogen-like model with a calculated band mass of 0.85 free-electron masses binds it by under 0.01 eV.", "At a charge of +1, it has 12 O at 2.48 to 2.92 Å, where Sr had 12 O at 2.64 to 2.89 Å.", "The 4f electrons of Nd are held in the core, so any band edge, level or trapping that they would bring is left out. At a charge of −1 the extra electrons spread widely from each of the search's usual starting structures that settled in PBEsol, whose conduction band lies too low. So four distorted starting structures were relaxed again at a k-point where that band lies 0.10 eV higher. None gave a settled structure with those electrons localised in the gap. A DX centre isn't ruled out.", "O₂ is taken as no richer than at 1000 K and 1 bar, and all else is at 0 K. When neutral it costs about nothing, so it mixes freely with the host.", "The remaining notes are on the crystal's structure and ground state.", "The crystal's relaxation began in space group Pnma with 20 atoms in the primitive cell, and ended within 0.03 Å of the higher symmetry of space group Imma."]}, "run_times": {"this_property": ["Our DFT code, r²SCAN single point, 2 runs (10 atoms): 5 s (4×4×4 k-mesh) and 11 s (300 k-points) on 4 vCPUs (Intel Xeon).", "Our DFT code, HSE06 single point with band energies (10 atoms, 4×4×4 k-mesh, bands at 4 k-points): 26 s on 16 vCPUs (Intel Xeon).", "Our DFT code, r²SCAN single point with band energies (10 atoms, 6×6×6 k-mesh, bands at 4 k-points): 8 s on 4 vCPUs (Intel Xeon).", "Our DFT code, r²SCAN DFPT Γ-point phonons, permittivity and Born charges with their ground state (10 atoms, 5×5×5 k-mesh, further k-points of its own for the field's response): 18 s on 16 vCPUs (AMD EPYC).", "pydefect, finite-size charge corrections, 10 runs: 2 to 3 s each on 4 vCPUs (AMD EPYC), summing to 22 s.", "Its runs, timed or not, include those on the perfect crystal, and any on an element, but not those behind its hull of competing phases."]}}